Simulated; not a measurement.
{"formula": "KAg2AsSe3S", "space_group": "Cm", "property": "electric field gradients and quadrupole couplings", "method": {"name": "r²SCAN+rVV10", "program": "dft", "known_error": "In our tests on 74 crystals, 83 quadrupole couplings of various elements lay typically 10% from the measured ones, and within 25% four times in five, though small ones can be far off."}, "notes": ["The gradients are for atoms at rest. Vzz is the tensor's principal value of largest size. A coupling is the size of eQVzz/h, for the isotope's tabulated quadrupole moment Q (Stone, IAEA, INDC(NDS)-0833, 2021). A site's number counts its element's sites in the structure's order.", "The remaining notes are on the crystal's structure and ground state.", "r²SCAN+rVV10 puts Cu's and Ag's filled d levels too high, so such a compound's gap is typically 0.6 to 1.1 eV too narrow, and can close."], "caution": "The crystal's structure or ground state is in some doubt; see the notes after the results.", "values": {"sites": {"K": {"Vzz_1e21_V_per_m2": 1.0, "asymmetry": 0.13, "isotope": "39K", "quadrupole_coupling_size_MHz": 1.46, "highest_NQR_line_MHz": 0.731}, "Ag": {"Vzz_1e21_V_per_m2": 8.72, "asymmetry": 0.16}, "As": {"Vzz_1e21_V_per_m2": 1.66, "asymmetry": 0.56, "Vzz_axis": "at 18° to its shortest bond (to S)", "isotope": "75As", "quadrupole_coupling_size_MHz": 12.5, "highest_NQR_line_MHz": 6.56}, "Se1": {"Vzz_1e21_V_per_m2": 46.7, "asymmetry": 0.51}, "Se2": {"Vzz_1e21_V_per_m2": 47.9, "asymmetry": 0.47}, "S": {"Vzz_1e21_V_per_m2": 19.1, "asymmetry": 0.51, "isotope": "33S", "quadrupole_coupling_size_MHz": 32.1, "highest_NQR_line_MHz": 16.7}}}, "structure": {"cell": {"a": 8.626, "b": 9.684, "c": 6.566, "beta": 132.13}, "sites": [["K", "2a", 0, 0, 0], ["Ag", "4b", -0.009, 0.2602, 0.422], ["As", "2a", 0.5011, 0, -0.0263], ["Se", "2a", 0.1377, 0, 0.6117], ["Se", "4b", 0.1293, 0.3004, -0.0693], ["S", "2a", 0.5816, 0, 0.3682]], "relaxed_in": "r²SCAN+rVV10", "starting_structure": "a calculated one from the Open Quantum Materials Database"}, "ground_state": {"method": "r²SCAN+rVV10", "program": "dft", "energy_above_hull_meV_per_atom": 20, "magnetic_order": "none"}, "notes_on_the_results": {"notes": ["By Löwdin's projections, As's p orbital along the axis of Vzz holds 0.91 electrons, and the two across it 0.96 each on average. These counts move charge from anions to cations, so they compare only between sites with like neighbours, and to about 0.03 electron. In our tests an imbalance of under 0.2 electron followed the gradient poorly.", "The remaining notes are on the crystal's structure and ground state.", "The crystal's relaxation moved far from the starting structure."]}, "run_times": {"this_property": ["r²SCAN+rVV10 single point with electric field gradients (8 atoms, 192 k-points): 44 s on 4 vCPUs (Intel Xeon).", "r²SCAN+rVV10 single point (8 atoms, 192 k-points): 60 s on 4 vCPUs (Intel Xeon).", "Together these used 6.9 vCPU-minutes."]}}